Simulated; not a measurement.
{"formula": "Li2O2", "space_group": "C2/m", "property": "lattice thermal conductivity", "of": {"temperature_K": 600}, "method": {"name": "the phonons' Boltzmann equation with three-phonon, four-phonon and isotope scattering, and wave-like tunnelling between branches, on forces from r²SCAN", "program": "The DFT code, phono3py 4.13 and FourPhonon 1.3, with our own scripts for the force constants", "known_error": "In our tests near 300 K, some in PBEsol, crystals that were too anharmonic for this method or had imaginary modes came out at 0.3 to 4 times the measured value."}, "notes": ["Wavevectors q are in the reciprocal axes of the conventional cell.", "The remaining notes are on the crystal's structure and ground state.", "The gap in r²SCAN is typically 20 to 30% too narrow, by our tests."], "caution": "Some of these results are doubtful; see the notes after them.", "values": {"conductivity_W_per_m_K": null}, "structure": {"cell": {"a": 5.631, "b": 3.473, "c": 3.885, "beta": 112.48}, "sites": [["Li", "4i", 0.2167, 0, 0.2509], ["O", "4i", 0.1133, 0, 0.6837]], "relaxed_in": "r²SCAN", "starting_structure": "a calculated one from the Alexandria database"}, "ground_state": {"method": "r²SCAN", "program": "dft", "energy_above_hull_meV_per_atom": 22, "magnetic_order": "none"}, "notes_on_the_results": {"notes": ["The conductivity isn't settled, since in displacements as large as thermal motion's at 600 K the cubic forces are 42.8% of the harmonic ones, and we trust force constants of the lattice at rest only up to 30%. Its phonons' widths are on average 7.6% of their frequencies. The fitted force constants give no imaginary phonon.", "The solution itself came to 5.42 W/(m K), as a mean over directions. That and the figures below may be far off, and count as no values. In our tests, crystals that were too anharmonic mostly came out at 0.4 to 0.9 times their measured conductivities, but CuI at 4 times. The force constants were fitted to the forces in 192 randomly displaced supercells, with Born charges found by perturbation theory with r²SCAN.", "By direction, the solution came to 4.76 W/(m K) along a, 6.10 along b and 5.61 along c, and its principal values are 4.56, 5.62 and 6.10. The lowest lies 3° from the normal to b and c.", "The heat capacity is 4.30 MJ/(m³ K). In displacements as large as classical thermal motion's, the cubic forces are 43% of the harmonic ones. The strongest bonds set that figure, which says little of a loosely held atom. Over all the modes, most of which carry little heat, the phonons' widths are on average 7.6% of their frequencies, and would be 4.8% without four-phonon scattering. Four-phonon collisions make 26% of the scattering of those that carry the heat.", "Half of the heat is carried by phonons below 137 cm⁻¹, and nine tenths below 315, in a spectrum that reaches 879 and whose widest gap runs from 703 to 846. Half is carried by free paths of over 5.0 nm, in modes that hold 2.4% of the heat capacity. Half is carried by phonons that are faster than 4.2 km/s, and half by those that live longer than 1.1 ps. These medians follow whichever modes still carry the heat, so more scattering can raise them.", "By frequency, in steps of 50 cm⁻¹ from zero, the shares of the heat are 15, 20, 21, 17, 10, 6, 4 and 2%, with 5% above 400. By branch, counted from the lowest at each wavevector, the first 6 carry 35, 26, 23, 5, 2 and 3%, and the other 6 together 5%.", "These are the 8 modes with the largest shares of the heat on this mesh of 3,510 wavevectors, each with its number of equivalent wavevectors, its frequency, speed and lifetime, and their joint share: branch 2 at q = (0, 1/15, 0), ×2, 28 cm⁻¹, 4.3 km/s, 46 ps, 2.1%; branch 3 at q = (1/9, 0, 0), ×2, 50 cm⁻¹, 7.3 km/s, 13 ps, 1.8%; branch 1 at q = (0, 0, 1/13), ×2, 29 cm⁻¹, 4.0 km/s, 38 ps, 1.6%; branch 1 at q = (0, 1/15, 1/13), ×4, 43 cm⁻¹, 5.2 km/s, 11 ps, 1.3%; branch 2 at q = (0, 0, 1/13), ×2, 38 cm⁻¹, 5.8 km/s, 14 ps, 1.2%; branch 3 at q = (1/9, 1/15, 0), ×4, 69 cm⁻¹, 7.2 km/s, 5.3 ps, 1.2%; branch 1 at q = (1/9, 1/15, 0), ×4, 33 cm⁻¹, 3.5 km/s, 20 ps, 1.1%; branch 3 at q = (0, 1/15, 0), ×2, 49 cm⁻¹, 7.6 km/s, 7.6 ps, 1.1%. The modes nearest Γ also stand for the longer waves that the mesh misses, so their shares, and those of the lowest frequencies, depend on the mesh. The four-phonon rates are sampled at random, so the lifetime and share of a mode that is scattered mostly that way can be far off.", "It would be 40% higher without four-phonon scattering, the same with one isotope of each element, and 2% lower by relaxation times, which treat every collision as resisting the flow. Tunnelling between modes gives 11% of it, or 0.59 W/(m K), which is left out of the shares of the heat above. Our own correction for the longest sound waves, which phono3py's mesh samples poorly, gives 7% of the conductivity. In grains of 100 nm, whose walls scatter every phonon, it is 4.76 W/(m K), or 88% as much. Of the heat in those grains, tunnelling aside, half is carried below 150 cm⁻¹ and nine tenths below 333, and the lowest three branches carry 83%. With the bulk crystal's tunnelling, the conductivity within such a grain is 4.17 W/(m K) along a, 5.42 along b and 4.95 along c. Tunnelling isn't calculated again for the mean values without four-phonon scattering, with one isotope of each element and in grains, but is held at 0.59 W/(m K).", "By the fitted force constants, the lowest optical mode at Γ is 216 cm⁻¹, moving the atoms mostly along b, with 78% of its kinetic energy on O and 22% on Li; and the lowest mode of the waves that double the cell, at the zone-boundary point q = (1, 0, 0), is 90 cm⁻¹, moving the atoms mostly along b, with 69% of its kinetic energy on O and 31% on Li.", "At 600 K its phonons are strongly damped. Heat then also shifts their frequencies, which is left out, and can change the value by a third or more.", "A separate calculation of its harmonic spectrum, by frozen waves, found no imaginary mode at its own wavevectors.", "The remaining notes are on the crystal's structure and ground state.", "The crystal lies 22 meV per atom above another structure of this formula, one from the Materials Project in space group P6_3/mmc."]}, "run_times": {"this_property": ["Drawing of randomly displaced supercells: 1 s on 4 vCPUs (Intel Xeon).", "r²SCAN single point, 194 runs: from 4 s (16 atoms, 18 k-points) to 12 s (32 atoms, 3×3×3 k-mesh) on 4 vCPUs (AMD EPYC), summing to 21 min.", "r²SCAN single point, 2 runs (32 atoms, 36 k-points): 4 to 7 s each on 16 vCPUs (AMD EPYC).", "r²SCAN DFPT permittivity and Born charges with their ground state (4 atoms, 245 k-points, further k-points of its own for the field's response): 8 s on 4 vCPUs (AMD EPYC).", "phono3py and FourPhonon, phonon Boltzmann transport with three-phonon scattering and randomly sampled four-phonon processes, after a fit of force constants to given forces (4 atoms, 3,510 three-phonon q-points): 8.2 min on 16 vCPUs (AMD EPYC).", "Together these used 3.7 vCPU-hours."]}}